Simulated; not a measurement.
{"formula": "LaNi2As2", "space_group": "P4/nmm", "property": "surface energy and work function", "of": {"face": "(1 0 0)", "termination": "LaNi2As2, with LaNi2As2 at 2.12 Å beneath it as cut"}, "method": {"name": "r²SCAN on a slab", "program": "dft", "known_error": "In our r²SCAN tests, work functions were 0.2 eV too low on average and up to 0.7 (37 faces of 16 crystals), and five elements' mean surface energies within 21% of measurement; compounds' are untested."}, "notes": ["The slab has no spin, so any moment that Ni would take up at the face is left out.", "The surface stress is rough: in our test on one face of a metal, it went from 0.8 to 1.9 N/m with the mesh and the thickness.", "The cut breaks 15.0 La–As (3.20 to 3.21 Å), 15.0 La–Ni (3.15 to 3.28 Å), 10.0 Ni–As (2.38 to 2.44 Å) and 5.0 Ni–Ni (3.00 Å) bonds per nm², for the two new faces together.", "The slab is bare and stoichiometric. A learned potential (PET-OMat) chose its cut and starting positions, from which r²SCAN relaxed it. A reconstruction may have been missed, and no other thickness was tried.", "The remaining notes are on the crystal's structure and ground state.", "A real form can lie above another if it is made at high pressure or temperature. DFT can also misrank two forms, as r²SCAN puts rutile above anatase, and hcp Co above bcc."], "caution": "The crystal's structure or ground state is in some doubt; see the notes after the results.", "values": {"surface_energy_J_per_m2": 1.02, "work_function_eV": 3.91, "tensile_surface_stress_averaged_over_directions_N_per_m": 2.4, "outer_atoms_move_out_from_slab_middle_A": {"La": -0.1, "Ni": {"least": -0.43, "greatest": -0.05}, "As": {"least": 0.01, "greatest": 0.28}}}, "structure": {"origin_choice": 2, "cell": {"a": 4.25, "c": 9.428}, "sites": [["La", "2c", 0.25, 0.25, 0.2468], ["Ni", "2a", 0.75, 0.25, 0], ["Ni", "2c", 0.25, 0.25, 0.6149], ["As", "2b", 0.75, 0.25, 0.5], ["As", "2c", 0.25, 0.25, 0.8721]], "relaxed_in": "r²SCAN", "starting_structure": "a calculated one from the Materials Project", "slab": {"atoms": 30, "thickness_A": 12.7, "surface_cell": {"a": 4.25, "b": 9.43, "gamma": 90.0}}}, "ground_state": {"method": "r²SCAN", "program": "dft", "energy_above_hull_meV_per_atom": 10, "magnetic_order": "none"}, "notes_on_the_results": {"notes": ["The remaining notes are on the crystal's structure and ground state.", "The crystal lies 10 meV per atom above another structure of this formula, one from our own calculations in space group Pnma."]}, "run_times": {"this_property": ["The learned potential PET-OMat, first guess at the structure, which DFT may not use (10 atoms): 10 s on 4 vCPUs (Intel Xeon).", "The learned potential PET-OMat, screening and relaxations of candidate slabs, 3 runs (at most 112 atoms): from 34 s (1 face) to 4.2 min (13 faces) on 16 vCPUs, summing to 5.3 min.", "r²SCAN relaxation in a fixed cell, 3 runs (cell with vacuum): from 25 s (20 atoms, 81 k-points, 4 steps) to 1.7 min (50 atoms, 24 k-points, 5 steps) on 16 vCPUs (AMD EPYC), summing to 2.7 min.", "r²SCAN single point, 6 runs: from 11 s (10 atoms, 1,183 k-points) to 62 s (50 atoms, 45 k-points, cell with vacuum) on 16 vCPUs (AMD EPYC), summing to 3.3 min.", "Together these used 3.0 vCPU-hours.", "These runs were for 3 cuts of its faces together."]}}